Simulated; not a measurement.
{"formula": "Ag2ZnSn", "space_group": "P4/mmm", "property": "band gap", "method": {"name": "HSE06, without phonons or spin–orbit coupling", "program": "dft", "known_error": "In our tests HSE06 closed several narrow gaps, of up to 0.3 eV, and an optical one of 0.75 eV. A zero can also be false where the real crystal has a lower symmetry."}, "notes": ["The remaining notes are on the crystal's structure and ground state.", "r²SCAN puts grey tin, the reference for Sn, about 0.1 eV per atom too far below white tin, the metal (against the real difference in Mehl et al., arXiv:2010.07168). So a metal's formation energy can be about 0.1 eV too high for each Sn atom, as our fit to measured intermetallics also finds, with a wide scatter. That changes its energy above the hull only where elemental Sn is a competing phase."], "caution": "The crystal's structure or ground state is in some doubt; see the notes after the results.", "values": {"band_gap_eV": 0.0, "band_gap_with_spin_orbit_eV": null}, "structure": {"cell": {"a": 2.985, "c": 8.478}, "sites": [["Ag", "2g", 0, 0, 0.2085], ["Zn", "1c", 0.5, 0.5, 0], ["Sn", "1d", 0.5, 0.5, 0.5]], "relaxed_in": "r²SCAN", "starting_structure": "a calculated one from the Alexandria database"}, "ground_state": {"method": "r²SCAN", "program": "dft", "energy_above_hull_meV_per_atom": 122, "band_gap_eV": 0.0, "band_gap_with_spin_orbit_eV": 0.0, "magnetic_order": "none"}, "notes_on_the_results": {"notes": ["HSE06 with spin–orbit coupling wasn't run, since so plain a metal would have no gap with it either.", "The remaining notes are on the crystal's structure and ground state.", "The crystal's relaxation moved far from the starting structure."]}, "run_times": {"this_property": ["HSE06 single point with band energies (4 atoms, 200 k-points, bands at 7 k-points): 10 s on 16 vCPUs (AMD EPYC)."]}}